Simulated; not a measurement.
{"property": "binding energies and charge levels of a defect pair", "host": "cubic BN", "formula": "BN", "space_group": "F-43m", "defect": "C on a site of B next to S on a site of N", "symbol": "C_B–S_N", "method": "The defects' values and the gaps are calculated by DFT, and not measured. The main ones are the hybrid HSE06's, with PBE0's and r²SCAN's beside them where those were obtained. The program is the DFT code, a plane-wave PAW code, at 420 eV, with one mean-value k-point in each supercell. In every functional the cell is held at r²SCAN's lattice, and the host's sites and the distances between them are r²SCAN's. At each charge r²SCAN relaxed many starts in the small cell (sites, bonds made or broken, spins and random moves), and the best of those in the main cell. HSE06 then relaxed the best few at the charges that might be stable, with further starts where a carrier might settle on one atom. PBE0, whose gap is wider, relaxed HSE06's lowest states again. Charged cells have Kumagai and Oba's correction (Phys. Rev. B 89, 195205), by our own code, with the static permittivity. Band edges are the perfect crystal's in the same functional, a hybrid's from a coarse mesh plus r²SCAN's change to a fine one, and they aren't shifted to the measured gap. As a check of the size, r²SCAN's lowest structures were relaxed again in the large cell. There is no spin–orbit coupling, dispersion term or vibrational energy. Each run's spin is collinear and fixed. Open shells with no net spin were tried only on dangling bonds in a covalent crystal, or where some moments had turned over by themselves. Holes on separate anions were mostly tried only with parallel spins, so their net spin is undecided.", "known_error": "Against 60 measured levels of pairs, most of them in Si and none a deep one in an oxide, this method's HSE06 missed by 0.09 eV on average and by at most 0.42, so close levels or spins may be in the wrong order, and 14 of the 60 came out metastable or at or beyond a band's edge. Against 18 measured binding energies HSE06 missed by 0.21 eV on average and by at most 0.74, nearly always binding too strongly. Other functionals' values weren't checked against measurements. Levels in wide-gap oxides and nitrides are probably less sure, since they move with the share of exact exchange. The large cell moved about 95% of r²SCAN's levels and bindings by 0.09 eV or less, though it tends to move a layered host's further. Searching 61 defects again, with three times the random moves, found a lower state in HSE06 for 5 of them, by 0.2 to 0.5 eV, and at 7 of 183 stable charges.", "definitions": "The two parts are nearest neighbours of their kinds of site, except where an atom has left its site and joins them, and an interstitial lies beside its partner or on an atom beside it. A binding energy is the separate parts' energy less the pair's, so it's positive where they attract. At a fixed charge the parts share it in the cheapest way that their counted states allow, which may leave a hole (h⁺) or an electron (e⁻) to the crystal. At a given Fermi level each has its own stable charge, and electrons come and go at that level. A neutral defect is the lowest of its neutral state and its charged ones with their carriers given to the crystal, at the band's edge or self-trapped. Each charge has the lowest sites, shape and spin that were found for it, so a level may join states on unlike sites. Levels are thermodynamic. Stable charges, structures and unlabelled values are HSE06's. A level at or just beyond an edge is of a localised state, and may lie inside the real gap, above all where HSE06's is too narrow. Another functional's values are for the same charges, from its own valence band, and may lie outside its own gap. They're left out where no such state was obtained in it, or its lowest isn't counted. A state isn't counted if a carrier has over 30% of its weight spread on the far half of the atoms, so shallow, hydrogen-like levels are missing, and such a donor or acceptor shows as charged across the gap. Nor is one in which the host breaks down at an extreme charge, by joining its anions with more holes than the parts bring or by further atoms leaving their sites, though most that have a milder charge's shape do count, as do most pairs with v_O at +2. Such states weren't searched in full. A state's energy is its cell's less the perfect cell's, with its electrons exchanged at the valence band's top and no reservoir for its atoms. Its nearest atoms are in Å from its middle. An atom's moment is the spin in its share of the cell, which can be a neighbour's dangling bond's. A small v is a vacancy.", "notes_with_values_in_HSE06_unless_they_name_another_method": ["Some of these results are doubtful; see the notes after them."], "band_gap_eV": {"HSE06": 5.79, "PBE0": 6.56, "r2SCAN": 5.0}, "binding_energies": {"at_fixed_charge": [{"reaction": "C_B(+1) + S_N(+1) → C_B–S_N(+2)", "binding_eV": {"HSE06": -0.57, "PBE0": -0.57, "r2SCAN": -0.52, "r2SCAN_in_the_large_cell": -0.53}}, {"reaction": "C_B(0) + S_N(+1) → C_B–S_N(+1)", "binding_eV": {"HSE06": 0.71, "PBE0": 0.71, "r2SCAN": 0.66, "r2SCAN_in_the_large_cell": 0.66}}, {"reaction": "C_B(-1) + S_N(+1) → C_B–S_N(0)", "binding_eV": {"HSE06": 1.54, "PBE0": 1.54, "r2SCAN": 1.56, "r2SCAN_in_the_large_cell": 1.54}}, {"reaction": "C_B(-1) + S_N(+1) + 2 e⁻ → C_B–S_N(-2)", "binding_eV": {"HSE06": 1.88}}], "by_fermi_level_in_HSE06": [{"fermi_level": "the valence band's top", "reaction": "C_B(+1) + S_N(+1) → C_B–S_N(+2)", "binding_eV": {"HSE06": -0.57}}, {"fermi_level": "mid-gap", "reaction": "C_B(+1) + S_N(+1) → C_B–S_N(+2)", "binding_eV": {"HSE06": -0.56}}, {"fermi_level": "the conduction band's bottom", "reaction": "C_B(-1) + S_N(+1) + 2 e⁻ → C_B–S_N(-2)", "binding_eV": {"HSE06": 1.88}}], "between_neutral_defects_in_HSE06": {"binding_eV": {"HSE06": 2.31}, "with_their_carriers_in_the_crystal": ["S_N(+1)"]}, "further_apart_in_r2SCAN": {"charge": 2, "about": "Some pairings beyond nearest neighbours, on the nearest pair's kinds of site, each relaxed once at its spin, with no search. A negative energy means that it's bound more strongly.", "pairings": [{"sites_apart_Å": 2.99, "energy_above_the_nearest_pair_eV": {"r2SCAN": 0.19}}]}}, "stable_charges_in_HSE06": [2, 1, 0, -2], "charge_transition_levels": [{"transition": "(+2/+1)", "above_valence_band_eV": {"HSE06": 4.0, "PBE0": 4.38, "r2SCAN": 3.35, "r2SCAN_in_the_large_cell": 3.35}, "below_conduction_band_in_HSE06_eV": 1.79}, {"transition": "(+1/0)", "above_valence_band_eV": {"HSE06": 4.19, "PBE0": 4.57, "r2SCAN": 3.61, "r2SCAN_in_the_large_cell": 3.63}, "below_conduction_band_in_HSE06_eV": 1.6}, {"transition": "(0/-2)", "above_valence_band_eV": {"HSE06": 5.62, "PBE0": 6.01, "r2SCAN": 4.9, "r2SCAN_in_the_large_cell": 4.89}, "below_conduction_band_in_HSE06_eV": 0.17}], "levels_of_metastable_charges_between": [{"transition": "(-1/-2)", "above_valence_band_eV": {"HSE06": 5.36, "r2SCAN": 4.78}, "below_conduction_band_in_HSE06_eV": 0.43}], "parts_alone": {"C_B": {"stable_charges_in_HSE06": [1, -1], "charge_transition_levels": [{"transition": "(+1/-1)", "above_valence_band_eV": {"HSE06": 5.15, "PBE0": 5.53, "r2SCAN": 4.53, "r2SCAN_in_the_large_cell": 4.52}, "below_conduction_band_in_HSE06_eV": 0.65}], "levels_of_metastable_charges_between": [{"transition": "(+1/0)", "above_valence_band_eV": {"HSE06": 5.28, "PBE0": 5.66, "r2SCAN": 4.53, "r2SCAN_in_the_large_cell": 4.54}, "below_conduction_band_in_HSE06_eV": 0.52}, {"transition": "(0/-1)", "above_valence_band_eV": {"HSE06": 5.02, "PBE0": 5.39, "r2SCAN": 4.52, "r2SCAN_in_the_large_cell": 4.51}, "below_conduction_band_in_HSE06_eV": 0.77}]}, "S_N": {"stable_charges_in_HSE06": [1], "charge_transition_levels": [], "levels_at_or_just_beyond_an_edge_in_HSE06": [{"transition": "(+1/-1)", "above_valence_band_eV": {"HSE06": 5.89, "PBE0": 6.27, "r2SCAN": 5.27, "r2SCAN_in_the_large_cell": 5.28}, "below_conduction_band_in_HSE06_eV": -0.09, "below_conduction_band_in_PBE0_eV": 0.29}]}}, "states": [{"method": "HSE06", "charge": 2, "stable_for_fermi_levels_eV": [0.0, 4.0], "net_spin_μB": 0, "structure": "One C lies on a 4-fold site of B, with 3 N at 1.48 Å and 1 S at 1.74 Å. One S lies on a 4-fold site of N, with 1 C at 1.74 Å and 3 B at 1.80 Å. Those two atoms are 1.74 Å apart.", "energy_eV": {"HSE06": -608.44}, "of_which_Kumagai_Oba_correction_eV": 1.226, "nearest_atoms": ["C 0.50 0.50 -0.50", "S -0.50 -0.50 0.50", "N 1.30 1.30 0.46", "N -0.46 1.30 -1.30", "N 1.30 -0.46 -1.30", "B -1.54 0.54 1.54", "B 0.54 -1.54 1.54", "B -1.54 -1.54 -0.54"]}, {"method": "HSE06", "charge": 1, "stable_for_fermi_levels_eV": [4.0, 4.19], "net_spin_μB": 1, "structure": "One C lies 0.43 Å from a 4-fold site of B, with 3 N at 1.46 Å and 1 S at 2.00 Å. One S lies on a 4-fold site of N, with 3 B at 1.77 Å and 1 C at 2.00 Å. Those two atoms are 2.00 Å apart. Its largest moments, in μB, are 0.49 on C and 0.20 on S.", "energy_eV": {"HSE06": -604.44}, "of_which_Kumagai_Oba_correction_eV": 0.354, "nearest_atoms": ["C 0.58 -0.58 0.58", "S -0.58 0.58 -0.58", "N 1.26 -1.26 -0.51", "N 1.26 0.51 1.26", "N -0.51 -1.26 1.26", "B -1.60 -0.44 -1.60", "B -1.60 1.60 0.44", "B 0.44 1.60 -1.60"], "next_state_found": {"method": "HSE06", "higher_by_eV": {"HSE06": 0.2}, "net_spin_μB": 1, "structure": "One C lies 0.32 Å from a 4-fold site of B, with 2 N at 1.43 to 1.44 Å and 1 S at 1.65 Å. One S lies on a 4-fold site of N, with 1 C at 1.65 Å and 3 B at 1.79 to 1.81 Å. Those two atoms are 1.65 Å apart. Its largest moments, in μB, are 0.46 on C and 0.30 on N."}}, {"method": "HSE06", "charge": 0, "stable_for_fermi_levels_eV": [4.19, 5.62], "net_spin_μB": 0, "structure": "One C lies 0.74 Å from a 4-fold site of B, with 3 N at 1.48 to 1.49 Å and 1 B at 1.61 Å. One S lies on a 4-fold site of N, with 3 B at 1.76 to 1.77 Å and 1 C at 2.28 Å. Those two atoms are 2.28 Å apart. Of the host's other atoms, these have drawn apart: B–N from 1.56 to 2.05 Å.", "energy_eV": {"HSE06": -600.246}, "of_which_Kumagai_Oba_correction_eV": 0, "nearest_atoms": ["C 0.67 -0.67 0.63", "S -0.67 0.67 -0.63", "N 1.12 -1.12 -0.71", "N 1.17 0.62 1.19", "N -0.62 -1.17 1.19", "B 1.80 -1.80 0.52", "B -1.71 1.71 0.34", "B -1.70 -0.32 -1.67", "B 0.32 1.70 -1.67", "B 0.22 -2.09 2.14", "B 2.09 -0.22 2.14"], "next_state_found": {"method": "HSE06", "higher_by_eV": {"HSE06": 0.07}, "net_spin_μB": 0, "structure": "One S lies on a 4-fold site of N, with 3 B at 1.77 Å and 1 C at 2.27 Å. One C lies 0.74 Å from a 4-fold site of B, with 3 N at 1.48 Å. Those two atoms are 2.27 Å apart."}}, {"method": "HSE06", "charge": -1, "stable_for_fermi_levels_eV": null, "net_spin_μB": 1, "structure": "One C lies 0.80 Å from a 4-fold site of N, with 1 N at 1.27 Å, 1 B at 1.49 Å and 1 S at 1.71 Å. One S lies on a 4-fold site of N, with 1 C at 1.71 Å and 3 B at 1.81 to 1.87 Å. A 4-fold site of B is empty, 1.21 Å from the C and 1.34 Å from the S. Those two atoms are 1.71 Å apart. Of the host's other atoms, these have drawn apart: N–B from 1.56 to 2.26 Å. Its largest moments, in μB, are 0.55 on C and 0.12 on N.", "energy_eV": {"HSE06": -594.359}, "of_which_Kumagai_Oba_correction_eV": 0.162}, {"method": "HSE06", "charge": -2, "stable_for_fermi_levels_eV": [5.62, 5.79], "net_spin_μB": 0, "structure": "One C lies 0.46 Å from a 4-fold site of N, with 1 N at 1.29 Å, 2 B at 1.55 to 1.56 Å and 1 S at 1.90 Å. One S lies 0.31 Å from a 4-fold site of N, with 3 B at 1.82 to 1.89 Å and 1 C at 1.90 Å. A 4-fold site of B is empty, 1.46 Å from the C and 1.28 Å from the S. Those two atoms are 1.90 Å apart. Of the host's other atoms, these have drawn together: B–N from 2.99 to 1.45 Å. Of the host's other atoms, these have drawn apart: B–N from 1.56 to 2.31 Å, N–B from 1.56 to 2.38 Å and B–N from 1.56 to 2.40 Å.", "energy_eV": {"HSE06": -588.998}, "of_which_Kumagai_Oba_correction_eV": 0.881, "nearest_atoms": ["C -0.65 0.64 -0.50", "S 0.67 -0.67 -0.16", "N -1.09 0.95 0.68", "B -1.79 -0.10 -1.25", "B 0.07 1.82 -1.23", "N -0.95 -1.09 1.60", "N 1.03 1.04 1.65", "B 1.88 0.13 -1.26", "B -0.12 -1.89 -1.27", "B 1.83 -1.82 0.78", "B -1.47 0.25 1.90"], "next_state_found": {"method": "HSE06", "higher_by_eV": {"HSE06": 0.17}, "net_spin_μB": 0, "structure": "One S lies on a 4-fold site of N, with 1 C at 1.65 Å and 3 B at 1.81 to 1.89 Å. One C lies 0.78 Å from a 4-fold site of N, with 1 N at 1.29 Å, 1 B at 1.45 Å and 1 S at 1.65 Å. A 4-fold site of B is empty, 1.34 Å from the S and 1.34 Å from the C. Those two atoms are 1.65 Å apart. Of the host's other atoms, these have drawn apart: N–B from 1.56 to 2.30 Å."}}, {"method": "HSE06", "charge": -3, "stable_for_fermi_levels_eV": null, "net_spin_μB": 1, "structure": "One C lies 0.46 Å from a 4-fold site of N, with 1 N at 1.32 Å, 2 B at 1.52 Å and 1 S at 2.00 Å. One S lies on a 4-fold site of N, with 3 B at 1.80 to 1.85 Å and 1 C at 2.00 Å. A 4-fold site of B is empty, 1.54 Å from the C and 1.29 Å from the S. Those two atoms are 2.00 Å apart. Of the host's other atoms, these have drawn together: B–N from 2.99 to 1.43 Å. Of the host's other atoms, these have drawn apart: B–N from 1.56 to 2.28 Å, N–B from 1.56 to 2.44 Å and B–N from 1.56 to 2.39 Å. Its largest moments, in μB, are 0.34 on C, 0.18 on S and 0.14 on B.", "energy_eV": {"HSE06": -582.787}, "of_which_Kumagai_Oba_correction_eV": 2.042}], "search": {"charges_tried": [-4, -3, -2, -1, 0, 1, 2, 3, 4], "r2SCAN_relaxations_in_the_small_cell": 396, "r2SCAN_relaxations_in_the_main_cell": 51, "HSE06_relaxations": 17}, "host_crystal": {"lattice": "relaxed in r²SCAN", "primitive_cell_Å": ["1.8048 -1.8048 0.0000", "-1.8048 0.0000 -1.8048", "1.8048 1.8048 0.0000"], "atoms_Å": ["B 0.0000 0.0000 0.0000", "N 0.9024 -0.9024 -0.9024"], "static_permittivity_in_r2SCAN_xx_yy_zz": [6.9, 6.9, 6.9], "supercells": {"small": {"atoms": 96, "nearest_image_Å": 8.8}, "main": {"atoms": 216, "nearest_image_Å": 10.8, "matrix": [[-3, 0, 3], [-3, 0, -3], [-3, -6, -3]], "k_point": [0.23, -0.23, -0.25]}, "large": {"atoms": 512, "nearest_image_Å": 14.4}}}, "notes_on_the_results": {"notes_with_values_in_HSE06_unless_they_name_another_method": ["C_B–S_N(0) is metastable: in r²SCAN the same atoms are 0.46 eV lower as another defect, which isn't counted and wasn't itself searched. There: One C lies on a 4-fold site of N, with 3 B at 1.56 to 1.59 Å and 1 S at 1.63 Å. One S lies 0.48 Å from a 4-fold site of B, with 1 C at 1.63 Å, 3 N at 1.66 to 2.13 Å and 3 B at 2.22 to 2.26 Å. Those two atoms are 1.63 Å apart.", "C_B–S_N(-2) is metastable: in r²SCAN the same atoms are 1.64 eV lower as another defect, which isn't counted and wasn't itself searched. There: One C lies on a 4-fold site of N, with 3 B at 1.56 to 1.57 Å and 1 S at 1.74 Å. One S lies 0.46 Å from a 4-fold site of B, with 1 C at 1.74 Å, 3 N at 1.77 to 2.27 Å and 2 B at 2.21 to 2.22 Å. Those two atoms are 1.74 Å apart.", "C_B–S_N(-2) has rearranged so that the C lies 0.46 Å from a site of N, so its binding and levels aren't those of a plain pair on nearest sites.", "In r²SCAN, at some Fermi levels, the atoms of C_B–S_N are lower as another defect of charge -2, which isn't counted. There: One C lies on a 4-fold site of N, with 3 B at 1.56 to 1.57 Å and 1 S at 1.74 Å. One S lies 0.46 Å from a 4-fold site of B, with 1 C at 1.74 Å, 3 N at 1.77 to 2.27 Å and 2 B at 2.21 to 2.22 Å. Those two atoms are 1.74 Å apart."]}, "run_times": ["search of many r²SCAN relaxations, four at a time, in the small cell, 13 runs (96 atoms): 200 to 761 s each on 16 vCPUs (AMD EPYC).", "r²SCAN relaxation, in the main cell, 53 runs: 24 to 145 s each on 8 vCPUs (AMD EPYC, Intel Xeon).", "HSE06 band edges, in the primitive cell (2 atoms): 5 s on 32 vCPUs (AMD EPYC).", "r²SCAN band edges, in the primitive cell, 2 runs (2 atoms): 6 to 28 s each on 32 vCPUs (AMD EPYC).", "HSE06 relaxation, in the main cell, 18 runs: 4 to 15 s each on one H100.", "r²SCAN relaxation, in the large cell, 5 runs: 4 to 8 s each on one H100.", "PBE0 relaxation, in the main cell, 5 runs: 4 to 6 s each on one H100.", "PBE0 band edges, in the primitive cell (2 atoms): 5 s on 32 vCPUs (AMD EPYC)."]}